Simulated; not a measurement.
{"material": "YNi2Si2", "structure_type": "ThCr2Si2 type", "space_group": "I4/mmm (139)", "method": "Plane-wave PAW DFT, on a perfect, fully ordered crystal. r²SCAN, PBEsol and RPBE each relaxed it at 0 K within its space group, and searched its primitive cell for a lower electronic or magnetic state. Each keeps its own lattice. The main method is r²SCAN, whose lattice and moments any further method takes, with no such search. Spin–orbit coupling is left out unless it's named. Each film or square line is a flawless single crystal at 295 K, with the bulk's bands, and with walls that are assumed to scatter every electron diffusely. Grain boundaries, liners, surface states and confinement are left out, so the narrowest widths only show that model's limit. It's solved in the relaxation-time approximation, in which each state takes the transport time of the nearest patch of the Fermi surface in the bulk's full Boltzmann solution for scattering by phonons. A mean is over 192 evenly spread orientations, as for long grains in series.", "lab_check": "This model passed its lab check on elemental metals' films. With diffuse faces the main method differed from 16 measured rises in resistivity of thin single-crystal films, of 6 elemental metals and nearly all from one laboratory, by 39% on average (12 too low), where our limit for passing is 50%, and gave about half of the one magnet's. It differed from 12 less certain values by a factor of 1.5 on average. An earlier study of this model missed a stricter limit on more films. Lines are unchecked. No compound has a firm check.", "conventional_cell_by_method": {"r²SCAN": {"a_A": 3.9479, "c_A": 9.4912}, "PBEsol": {"a_A": 3.9218, "c_A": 9.4598}, "RPBE": {"a_A": 3.9989, "c_A": 9.6246}}, "primitive_cell_in_r²SCAN": {"vectors_A": [[-1.974, 1.974, 4.7456], [1.974, -1.974, 4.7456], [1.974, 1.974, -4.7456]], "fractional_sites": [["Y", 0.0, 0.0, 0.0], ["Si", 0.6282, 0.6282, 0.0], ["Si", 0.3718, 0.3718, 0.0], ["Ni", 0.25, 0.75, 0.5], ["Ni", 0.75, 0.25, 0.5]]}, "largest_difference_from_a_fuller_solution_on_the_Cartesian_axes_at_5_to_20_nm_percent": {"r²SCAN": 1.2, "PBEsol": 1.2, "RPBE": 1.2, "r²SCAN with spin–orbit coupling": 1.3}, "widths_nm": [2, 3, 4, 5, 7, 10, 15, 20, 30, 50], "mean_resistivity_uohm_cm": {"r²SCAN": {"bulk": 17.8, "film": [43.7, 35.9, 31.7, 29.1, 25.9, 23.5, 21.5, 20.6, 19.6, 18.8], "line": [71.9, 54.4, 45.5, 40.0, 33.7, 28.9, 25.1, 23.2, 21.3, 19.9]}, "PBEsol": {"bulk": 17.5, "film": [42.7, 35.1, 31.0, 28.5, 25.4, 23.0, 21.1, 20.2, 19.2, 18.5], "line": [70.3, 53.2, 44.4, 39.1, 32.9, 28.2, 24.6, 22.7, 20.9, 19.5]}, "RPBE": {"bulk": 18.7, "film": [45.0, 37.0, 32.7, 30.0, 26.9, 24.4, 22.4, 21.4, 20.5, 19.7], "line": [73.8, 55.8, 46.7, 41.1, 34.7, 29.8, 26.0, 24.0, 22.2, 20.7]}, "r²SCAN with spin–orbit coupling": {"bulk": 17.9, "film": [43.9, 36.0, 31.8, 29.2, 26.1, 23.6, 21.7, 20.7, 19.7, 19.0], "line": [72.3, 54.7, 45.7, 40.2, 33.9, 29.0, 25.2, 23.3, 21.4, 20.0]}}, "least_and_most_of_the_orientations_tried_in_r²SCAN_uohm_cm": {"film": {"5 nm": [17.7, 35.2], "10 nm": [14.8, 27.9], "20 nm": [13.3, 24.3]}, "line": {"5 nm": [23.5, 48.3], "10 nm": [17.8, 34.5], "20 nm": [14.7, 27.5]}}, "by_top_face_in_r²SCAN_uohm_cm": {"(001), with the current along [100]": {"film": {"5 nm": 32.7, "10 nm": 27.3, "20 nm": 24.2}, "line": {"5 nm": 47.8, "10 nm": 34.2, "20 nm": 27.3}}, "(001), with the current at right angles to [100]": {"film": {"5 nm": 32.7, "10 nm": 27.3, "20 nm": 24.2}, "line": {"5 nm": 47.8, "10 nm": 34.2, "20 nm": 27.3}}, "(100), with the current along [010]": {"film": {"5 nm": 34.5, "10 nm": 27.5, "20 nm": 24.0}, "line": {"5 nm": 47.9, "10 nm": 34.2, "20 nm": 27.4}}, "(100), with the current at right angles to [010]": {"film": {"5 nm": 17.7, "10 nm": 14.8, "20 nm": 13.3}, "line": {"5 nm": 23.5, "10 nm": 17.8, "20 nm": 14.7}}, "(110), with the current along [1-11]": {"film": {"5 nm": 21.3, "10 nm": 17.7, "20 nm": 15.9}, "line": {"5 nm": 31.8, "10 nm": 22.7, "20 nm": 18.2}}, "(110), with the current at right angles to [1-11]": {"film": {"5 nm": 27.5, "10 nm": 23.1, "20 nm": 20.7}, "line": {"5 nm": 41.8, "10 nm": 30.1, "20 nm": 24.1}}, "(101), with the current along [010]": {"film": {"5 nm": 35.2, "10 nm": 27.9, "20 nm": 24.2}, "line": {"5 nm": 48.3, "10 nm": 34.5, "20 nm": 27.5}}, "(101), with the current at right angles to [010]": {"film": {"5 nm": 21.8, "10 nm": 17.3, "20 nm": 15.1}, "line": {"5 nm": 28.8, "10 nm": 20.8, "20 nm": 16.8}}, "(111), with the current along [1-10]": {"film": {"5 nm": 31.0, "10 nm": 26.0, "20 nm": 23.4}, "line": {"5 nm": 42.2, "10 nm": 32.0, "20 nm": 26.5}}, "(111), with the current at right angles to [1-10]": {"film": {"5 nm": 20.1, "10 nm": 16.2, "20 nm": 14.3}, "line": {"5 nm": 26.9, "10 nm": 19.5, "20 nm": 15.9}}}, "mean_resistivity_of_a_10_nm_line": {"range_across_methods_as_percent_of_their_mean": 5.3, "over_copper's_in_the_same_functional": {"r²SCAN": 3.55, "PBEsol": 3.52, "RPBE": 3.43, "r²SCAN with spin–orbit coupling": 3.57}}, "mean_resistivity_of_a_5_nm_line": {"range_across_methods_as_percent_of_their_mean": 5.1, "over_copper's_in_the_same_functional": {"r²SCAN": 2.76, "PBEsol": 2.72, "RPBE": 2.67, "r²SCAN with spin–orbit coupling": 2.77}}, "run_times": ["r²SCAN relaxation of the crystal, with a search for lower electronic states, in the DFT code (5 atoms): 318 s on 32 vCPUs (AMD EPYC).", "PBEsol relaxation of the crystal, with a search for lower electronic states, in the DFT code (5 atoms): 149 s on 32 vCPUs (AMD EPYC).", "RPBE relaxation of the crystal, with a search for lower electronic states, in the DFT code (5 atoms): 168 s on 32 vCPUs (AMD EPYC).", "r²SCAN phonons and phonon-limited resistivity, in the DFT code (5 atoms): 1,422 s on 32 vCPUs (AMD EPYC).", "PBEsol phonons and phonon-limited resistivity, in the DFT code (5 atoms): 923 s on 32 vCPUs (AMD EPYC).", "RPBE phonons and phonon-limited resistivity, in the DFT code (5 atoms): 883 s on 32 vCPUs (AMD EPYC).", "r²SCAN with spin–orbit coupling phonons and phonon-limited resistivity, in the DFT code (5 atoms): 422 s on one H100."]}